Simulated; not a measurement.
{"formula": "AgAu4", "space_group": "C2/m", "property": "orbital make-up of the electronic states", "method": {"name": "r²SCAN, with Löwdin's projections of the states", "program": "our DFT code", "known_error": "In our tests on 61 crystals, our DFT code and VASP agreed within 0.05 eV on a centre and 1 point on a share nine times in ten, but another choice of orbitals often changes a share by 10 to 60% of itself, and typically moves a centre by 0.1 eV, or by 0.3 for an early metal's d and 0.7 for a metal's p."}, "notes": ["Our DFT code projects the states on free atoms' orbitals, made orthogonal by Löwdin's method, and our own script averages over energy, so counts and shares are approximate.", "A shell's centre is the mean energy of the middle 80% of its filled states, over all its element's atoms, and its marks are the means around their 10% and 90% points. Its count includes its share of the bonds, so a formally empty shell has one too.", "Energies are from the Fermi level, and states are counted down to −12 eV. A shell may have gaps between its marks, so its centre is a mean and needn't be a level. Weight in a distant band can pull a mark far out, and the centre too.", "Densities of states are of both spins, and are converged to about 5%, except beside narrow peaks and in dips. Those at the Fermi level are averaged over about 0.1 eV, so beside a steep edge they take in its tail.", "These states are calculated without spin–orbit coupling, which would split Au 5d.", "The remaining notes are on the crystal's structure and ground state.", "Another structure of this formula, one from Alexandria in space group I4/m, lies 5 meV per atom below the crystal."], "caution": "Some of these results are doubtful; see the notes after them.", "structure": {"cell": {"a": 9.65, "b": 2.909, "c": 7.115, "beta": 118.94}, "sites": [["Ag", "2a", 0, 0, 0], ["Au", "4i", 0.1995, 0, 0.8019], ["Au", "4i", 0.3989, 0, 0.5994]], "relaxed_in": "r²SCAN", "starting_structure": "a calculated one from the Alexandria database"}, "values": {"filled_shells": {"Ag 4d": {"electrons_per_atom": 9.9, "centre_eV": -4.59, "lower_mark_eV": -6.2, "upper_mark_eV": -2.9}, "Au 5d": {"electrons_per_atom": 9.8, "centre_eV": -4.28, "lower_mark_eV": -6.3, "upper_mark_eV": -2.4}}, "states_at_the_fermi_level_per_eV_per_atom": 0.25, "mean_states_per_eV_per_atom_in_ranges_from_the_fermi_level": {"−1.5 to 0 eV": 0.26, "−0.3 to 0 eV": 0.25, "0 to 0.3 eV": 0.25, "0 to 1.5 eV": 0.26}, "shares_at_the_fermi_level_percent": {"Au 5d": 24, "Ag 4d": 4, "the rest": 72}, "states_at_the_fermi_level_per_eV_per_atom_of_its_element": {"Ag 4d": 0.045, "Au 5d": 0.077}}, "ground_state": {"method": "r²SCAN", "program": "our DFT code", "energy_above_hull_meV_per_atom": 9, "magnetic_order": "none"}, "notes_on_the_results": {"notes": ["Within 1.5 eV of the Fermi level the density of states, per eV and atom and averaged over about 0.1 eV, is highest (0.28) at −0.40 eV. Within 1.5 eV of the Fermi level it is lowest (0.25) at −0.10 eV.", "The rest of the states lies in shells that aren't named, such as most elements' outer s, or in no orbital, as between the atoms. At the Fermi level it is so large that the named shells are a poor description. Most metals' empty p shells aren't projected on, so their neighbours' counts and shares take in part of that weight."]}, "run_times": {"this_property": ["Our DFT code, r²SCAN single point with density of states (5 atoms, 13×13×13 k-mesh, 24×24×24 k-mesh for the density of states): 89 s on 16 vCPUs (Intel Xeon)."]}}